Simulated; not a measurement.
{"formula": "USn2Cl8", "space_group": "C2/m", "property": "orbital make-up of the electronic states", "method": {"name": "r²SCAN+rVV10, with Löwdin's projections of the states", "program": "our DFT code", "known_error": "In our tests on 61 crystals, our DFT code and VASP agreed within 0.05 eV on a centre and 1 point on a share nine times in ten, but another choice of orbitals often changes a share by 10 to 60% of itself, and typically moves a centre by 0.1 eV, or by 0.3 for an early metal's d and 0.7 for a metal's p."}, "notes": ["Our DFT code projects the states on free atoms' orbitals, made orthogonal by Löwdin's method, and our own script averages over energy, so counts and shares are approximate.", "A shell's centre is the mean energy of the middle 80% of its filled states, over all its element's atoms, and its marks are the means around their 10% and 90% points. Its count includes its share of the bonds, so a formally empty shell has one too.", "Energies are from the valence-band top, and states are counted down to −12 eV, or −17 for U 6d, Sn 5s, Sn 5p and Cl 3p. A shell may have gaps between its marks, so its centre is a mean and needn't be a level. Weight in a distant band can pull a mark far out, and the centre too.", "In reality the 5f states of U are much changed by spin–orbit coupling and by correlation, which are left out, so their figures are only a rough guide.", "The shares of the highest filled and the lowest empty state are means over any states that are degenerate with them. Those within 0.3 eV can differ, since a flatter band nearby can outweigh that state.", "The rest of the states lies in shells that aren't named, such as most elements' outer s, or in no orbital, as between the atoms. Most metals' empty p shells aren't projected on, so their neighbours' counts and shares take in part of that weight.", "The d shell of U is wide enough to take in part of the neighbours' states, so its weight in the filled states can be too high.", "These states are calculated without spin–orbit coupling, which would split Sn 5p.", "The remaining notes are on the crystal's structure and ground state.", "A partly filled 5f shell has several states in r²SCAN, and a calculation can end in one that is up to 0.1 eV per atom above the lowest, with another gap and another ranking of the magnetic orders. In our tests against measurement, r²SCAN bound uranium's fluorides and chlorides too strongly, by 0.06 to 0.24 eV per atom, and most at its highest valences.", "The ground state's moments on uranium are the spins alone, without the orbital moments that spin–orbit coupling brings. The real moments on uranium, and their order, may be quite different, or they may vanish.", "r²SCAN puts the filled 5f levels of uranium too high and the empty ones too low, so the real gap may be much wider than r²SCAN's, as it was by 1.5 to 2 eV in our tests of three dioxides.", "With spin–orbit coupling a gap in r²SCAN+rVV10 is usually too narrow, so it needn't be nearer the real one than the gap without.", "r²SCAN+rVV10 can choose the wrong magnetic order, or give one to a crystal that really has none."], "structure": {"cell": {"a": 12.224, "b": 9.285, "c": 6.188, "beta": 108.64}, "sites": [["U", "2a", 0, 0, 0], ["Sn", "4i", 0.3586, 0, 0.7193], ["Cl", "4i", 0.1251, 0, 0.7328], ["Cl", "4i", 0.4062, 0, 0.1574], ["Cl", "8j", 0.1429, 0.1982, 0.2421]], "relaxed_in": "r²SCAN+rVV10", "starting_structure": "a calculated one from the Alexandria database"}, "values": {"filled_shells": {"U 6d": {"electrons_per_atom": 2.1, "centre_eV": null, "lower_mark_eV": null, "upper_mark_eV": -2.8}, "U 5f": {"electrons_per_atom": 2.8, "centre_eV": -0.86, "lower_mark_eV": -3.2, "upper_mark_eV": 0.0}, "Sn 5s": {"electrons_per_atom": 1.9, "centre_eV": -5.22, "lower_mark_eV": -8.4, "upper_mark_eV": -1.2}, "Sn 5p": {"electrons_per_atom": 1.3, "centre_eV": null, "lower_mark_eV": null, "upper_mark_eV": -1.9}, "Cl 3p": {"electrons_per_atom": 5.3, "centre_eV": -3.2, "lower_mark_eV": -4.8, "upper_mark_eV": -2.1}}, "shares_within_0.3_eV_of_the_valence_band_top_percent": {"U 5f": 90, "Cl 3p": 9, "Sn 5p": 1, "the rest": 1}, "shares_within_0.3_eV_of_the_conduction_band_bottom_percent": {"U 5f": 88, "Cl 3p": 9, "Sn 5p": 1, "the rest": 2}, "shares_of_the_highest_filled_state_percent": {"U 5f": 88, "Cl 3p": 11, "the rest": 1}, "shares_of_the_lowest_empty_state_percent": {"U 5f": 84, "Cl 3p": 10, "Sn 5p": 3, "the rest": 3}}, "ground_state": {"method": "r²SCAN+rVV10", "program": "our DFT code", "energy_above_hull_meV_per_atom": 42, "magnetic_order": "antiferromagnetic"}, "notes_on_the_results": {"notes": ["Part of U 6d lies far down, among the s bands, which pull its lower mark down to −15.6 eV, and can pull its centre too, which comes out at −6.10 eV, so neither is given as a value.", "Part of Sn 5p lies far down, among the s bands, which pull its lower mark down to −15.5 eV, and can pull its centre too, which comes out at −5.54 eV, so neither is given as a value."]}, "run_times": {"this_property": ["Our DFT code, r²SCAN+rVV10 single point with density of states, 2 runs (22 atoms, 320-point k-mesh for the density of states, spin-polarised): 3.0 min (75 k-points) and 4.2 min (48 k-points) on 16 vCPUs (Intel Xeon)."]}}